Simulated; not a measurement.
{"material": "TaB on GaN(000-1)", "family": "contacts to nitride semiconductors", "design": {"semiconductor": "GaN", "face": "(000-1)", "contact": "TaB"}, "name": "TaB on GaN(000-1)", "semiconductor": "GaN", "semiconductor_face": "(000-1)", "contact": "TaB", "contact_structure": "relaxed from COD 2310099", "contact_space_group": "Cmcm", "spin": "none, so any magnetic order is left out", "terminating_element": null, "segregated_element": null, "method": "Periodic cells of alternating semiconductor and contact, each with two interfaces and its own orientation of the contact, which takes the strain. The learned potential PET-MAD chose each cell's endings and arrangement. Our DFT code then relaxed all but the semiconductor's middle in r²SCAN (PAW, 480 eV). A barrier joins r²SCAN's Fermi level to the bulk's HSE06 band edges through the electrostatic potential in that middle, with spin–orbit coupling in the valence edge. It is the named face's, and the interface energy is the mean of that face's and the opposite one's. The interface energy is against the bulk semiconductor and the strained contact, whose strain energy is the learned potential's, at the chemical potentials given, which are in the middle of any range that is left free, and against the pure element for any added atoms. That with no reservoir has each cell at the potentials that favour it least, of those that the two crystals allow. A relaxation has settled once its forces are under 0.12 eV/Å and the next step promises under 0.03 eV, or once they are under 0.35 eV/Å and two steps have gained under 0.03 eV.", "check_against_measurements": {"summary": "This method failed its comparison with measurements on such contacts. Against published electron barriers of 13 contacts on GaN and AlN, it was 1.16 eV off (root mean square), though studies of n-type and p-type layers differ by more than that among themselves. Within one study, the difference between two contacts was 1.00 eV off, which is worse than the 0.42 eV of predicting none. AlGaN₂, BN, most compounds and interface energies are unchecked. That comparison came before the search was made to favour stoichiometric faces, and a rerun of most of its cases was still worse than predicting none. The calculated gaps of GaN and AlN are 3.15 and 5.61 eV, against a measured 3.43 (Liu et al., MRS Proceedings) and 6.02 (Physical Review B 82, 075208, 2010). So these values are this method's, and aren't known to be a real contact's.", "properties": {}}, "notes": ["with one cell, the barrier is that of the arrangement found, and another search could give a different one", "on this polar face the barrier is rough, as the potential's slope in the semiconductor's middle is followed in a straight line to the face", "every interface is clean and at 0 K; the search lets the outer 3 to 4 Å of each crystal mix, which for a reactive metal can take up most or all of the contact, as that may be only 11 Å thick", "the search is short and can miss the lowest arrangement, and the barriers have no image lowering or band bending", "the k-mesh is shifted to leave out the zone's centre, so states at a band's very edge aren't sampled; a negative barrier means that the Fermi level lies in the band, and its size is rough", "VASP supplied the band edges' small steps from the k-mesh to the true extrema, and the spin–orbit shift", "in choosing the cells, any more or less N than a stoichiometric face has was priced at whichever end of the semiconductor's range of chemical potentials favours it least", "the search could add or remove outer atoms, so the element that meets the contact needn't be the one that usually ends this face"], "caution": "Some of these results are doubtful; see the notes after them.", "electron_barrier_eV": -0.07, "hole_barrier_eV": 3.22, "hse06_band_gap_eV": 3.15, "interface_energy_J_per_m2": 1.67, "interface_energy_with_no_reservoir_J_per_m2": 2.89, "values_are": "means over the cells", "cells_without_a_result": 0, "barrier_standard_error_eV": 0.27, "barrier_standard_error_is": "from the 0.27 eV by which such a contact's cells usually scatter", "chemical_potentials_against_the_elements_eV": {"Ga": -0.65, "N": -0.65, "Ta": -0.88, "B": -0.88}, "cells": [{"contact_face": "(021)", "contact_strains_percent": [2.9, -2.7], "area_angstrom2": 70.4, "formula": "B41Ga64N71Ta48", "electron_barrier_eV": -0.07, "hole_barrier_eV": 3.22, "interface_energy_J_per_m2": 1.67, "rough_electron_barrier_at_the_opposite_face_eV": 0.73, "k_mesh": [4, 2, 1], "largest_force_eV_per_angstrom": 0.022, "relaxation_settled": true, "thickest_mixed_layer_angstrom": 0.8, "contact_atoms": 89, "contact_atoms_over_3.6_angstrom_from_the_semiconductors": 60, "structure_from_the_learned_potential": {"lattice_angstrom": [[6.377, 0.0, 0.0], [0.0, 11.045, 0.0], [3.195, 0.151, 36.763]], "species": ["Ta", "Ta", "Ta", "Ta", "Ta", "Ta", "Ta", "Ta", "B", "B", "B", "B", "B", "B", "B", "B", "Ta", "Ta", "Ta", "Ta", "Ta", "Ta", "Ta", "Ta", "N", "N", "N", "N", "N", "N", "N", "B", "N", "N", "Ga", "Ga", "Ga", "Ga", "Ga", "Ga", "N", "Ga", "Ga", "N", "N", "N", "N", "N", "Ga", "Ga", "Ga", "Ga", "Ga", "Ga", "Ga", "Ga", "N", "N", "N", "N", "N", "N", "N", "N", "Ga", "Ga", "Ga", "Ga", "Ga", "Ga", "Ga", "Ga", "N", "N", "N", "N", "N", "N", "N", "N", "Ga", "Ga", "Ga", "Ga", "Ga", "Ga", "Ga", "Ga", "N", "N", "N", "N", "N", "N", "N", "N", "Ga", "Ga", "Ga", "Ga", "Ga", "Ga", "Ga", "Ga", "N", "N", "N", "N", "N", "N", "N", "N", "Ga", "Ga", "Ga", "Ga", "Ga", "Ga", "Ga", "Ga", "N", "N", "N", "N", "N", "N", "N", "N", "Ga", "Ga", "Ga", "Ga", "Ga", "Ga", "Ga", "Ga", "N", "N", "N", "N", "N", "N", "N", "N", "Ga", "Ga", "Ga", "Ga", "Ga", "Ga", "Ga", "Ga", "N", "N", "N", "N", "N", "N", "N", "N", "Ta", "Ta", "Ta", "Ta", "Ta", "Ta", "Ta", "Ta", "B", "B", "B", "B", "B", "B", "B", "B", "Ta", "Ta", "Ta", "Ta", "Ta", "Ta", "Ta", "Ta", "B", "B", "B", "B", "B", "B", "B", "B", "Ta", "Ta", "Ta", "Ta", "Ta", "Ta", "Ta", "Ta", "B", "B", "B", "B", "B", "B", "B", "B", "Ta", "Ta", "Ta", "Ta", "Ta", "Ta", "Ta", "Ta", "B", "B", "B", "B", "B", "B", "B", "B"], "cartesian_positions_angstrom": [[6.376, 8.857, -13.987], [3.188, 8.86, -13.986], [1.608, 3.317, -13.981], [4.77, 3.32, -13.973], [0.002, 5.789, -13.74], [3.187, 5.79, -13.73], [1.6, 0.277, -13.695], [4.778, 0.275, -13.697], [4.778, 7.39, -13.011], [1.6, 7.385, -12.954], [0.002, 1.829, -12.886], [3.189, 1.851, -12.847], [6.391, 3.698, -12.368], [1.595, 9.189, -12.369], [4.782, 9.229, -12.328], [3.179, 3.724, -12.314], [1.576, 5.264, -11.403], [4.81, 5.154, -11.386], [0.008, 10.722, -11.233], [3.18, 10.712, -11.218], [6.288, 7.714, -11.267], [3.276, 7.705, -11.256], [1.572, 2.306, -11.217], [4.803, 2.268, -11.221], [0.02, 3.79, -10.755], [1.6, 0.64, -10.088], [4.778, 0.567, -10.07], [1.589, 6.975, -9.978], [4.783, 6.741, -10.089], [0.278, 9.158, -9.794], [2.899, 9.154, -9.784], [1.588, 8.519, -9.828], [4.758, 2.749, -7.605], [1.62, 2.746, -7.602], [6.378, 3.672, -7.952], [3.19, 3.681, -8.41], [4.78, 0.854, -8.159], [1.596, 0.843, -8.164], [4.768, 6.491, -8.183], [1.61, 6.473, -8.062], [1.591, 8.27, -7.328], [6.352, 9.215, -7.912], [3.209, 9.216, -7.906], [6.367, 5.527, -7.551], [3.2, 5.489, -7.561], [6.373, 0.028, -7.422], [3.191, 0.028, -7.417], [4.781, 8.26, -7.386], [-0.004, 5.53, -5.519], [1.595, 8.274, -5.417], [0.0, 0.023, -5.477], [1.616, 2.756, -5.553], [3.195, 5.501, -5.562], [4.782, 8.269, -5.442], [3.189, 0.02, -5.474], [4.763, 2.756, -5.551], [4.777, 6.418, -4.887], [6.371, 9.216, -4.858], [4.782, 0.941, -4.878], [6.377, 3.671, -4.945], [1.601, 6.41, -4.885], [3.193, 9.216, -4.857], [1.595, 0.94, -4.878], [3.189, 3.675, -4.91], [4.783, 6.443, -2.917], [6.377, 9.204, -2.917], [4.783, 0.92, -2.917], [6.377, 3.682, -2.917], [1.594, 6.443, -2.917], [3.188, 9.204, -2.917], [1.594, 0.92, -2.917], [3.188, 3.682, -2.917], [0.0, 5.522, -2.277], [1.594, 8.284, -2.277], [0.0, 0.0, -2.277], [1.594, 2.761, -2.277], [3.188, 5.522, -2.277], [4.783, 8.284, -2.277], [3.188, 0.0, -2.277], [4.783, 2.761, -2.277], [0.0, 5.522, -0.32], [1.594, 8.284, -0.32], [0.0, 0.0, -0.32], [1.594, 2.761, -0.32], [3.188, 5.522, -0.32], [4.783, 8.284, -0.32], [3.188, 0.0, -0.32], [4.783, 2.761, -0.32], [4.783, 6.443, 0.32], [6.377, 9.204, 0.32], [4.783, 0.92, 0.32], [6.377, 3.682, 0.32], [1.594, 6.443, 0.32], [3.188, 9.204, 0.32], [1.594, 0.92, 0.32], [3.188, 3.682, 0.32], [4.783, 6.443, 2.277], [6.377, 9.204, 2.277], [4.783, 0.92, 2.277], [6.377, 3.682, 2.277], [1.594, 6.443, 2.277], [3.188, 9.204, 2.277], [1.594, 0.92, 2.277], [3.188, 3.682, 2.277], [0.0, 5.522, 2.917], [1.594, 8.284, 2.917], [0.0, 0.0, 2.917], [1.594, 2.761, 2.917], [3.188, 5.522, 2.917], [4.783, 8.284, 2.917], [3.188, 0.0, 2.917], [4.783, 2.761, 2.917], [0.001, 5.528, 4.861], [1.595, 8.28, 4.857], [0.001, 0.004, 4.852], [1.595, 2.768, 4.851], [3.19, 5.528, 4.861], [4.784, 8.28, 4.857], [3.19, 0.004, 4.852], [4.784, 2.768, 4.851], [4.783, 6.439, 5.536], [6.377, 9.208, 5.503], [4.783, 0.93, 5.51], [6.377, 3.683, 5.52], [1.595, 6.439, 5.536], [3.189, 9.208, 5.503], [1.595, 0.93, 5.51], [3.189, 3.683, 5.52], [1.595, 0.941, 7.432], [4.783, 0.941, 7.432], [0.001, 9.204, 7.428], [3.189, 9.204, 7.428], [3.188, 3.696, 7.445], [0.0, 3.696, 7.445], [4.783, 6.431, 7.479], [1.595, 6.431, 7.479], [0.0, 0.021, 8.079], [3.188, 0.021, 8.079], [4.783, 8.288, 8.091], [1.594, 8.288, 8.091], [4.782, 2.785, 8.134], [1.594, 2.785, 8.134], [3.189, 5.498, 8.156], [0.0, 5.498, 8.156], [0.002, 11.023, 9.984], [3.19, 11.023, 9.984], [4.786, 8.313, 10.014], [1.597, 8.313, 10.014], [1.596, 2.726, 10.041], [4.785, 2.726, 10.041], [3.191, 5.468, 10.091], [0.003, 5.468, 10.091], [1.596, 6.428, 10.635], [4.785, 6.428, 10.635], [3.191, 9.234, 10.647], [0.003, 9.234, 10.647], [1.596, 0.943, 10.746], [4.784, 0.943, 10.746], [6.376, 3.6, 10.968], [3.188, 3.6, 10.968], [3.196, 1.269, 12.499], [0.008, 1.269, 12.499], [4.789, 6.77, 12.644], [1.601, 6.77, 12.644], [0.006, 9.279, 12.748], [3.194, 9.279, 12.748], [1.605, 3.882, 12.788], [4.794, 3.882, 12.788], [4.788, 10.857, 13.617], [1.599, 10.857, 13.617], [3.196, 5.379, 13.706], [0.008, 5.379, 13.706], [4.788, 1.671, 14.225], [1.599, 1.671, 14.225], [0.006, 7.187, 14.343], [3.195, 7.187, 14.343], [0.006, 3.232, 15.087], [3.194, 3.232, 15.087], [4.788, 8.766, 15.141], [1.599, 8.766, 15.141], [0.005, 0.208, 15.305], [3.193, 0.208, 15.305], [1.6, 5.714, 15.393], [4.789, 5.714, 15.393], [1.599, 1.771, 16.155], [4.787, 1.771, 16.155], [3.193, 7.296, 16.21], [0.005, 7.296, 16.21], [1.6, 3.575, 16.845], [4.788, 3.574, 16.845], [3.194, 9.11, 16.868], [0.006, 9.11, 16.868], [1.6, 10.687, 17.679], [4.788, 10.687, 17.679], [3.194, 5.143, 17.698], [0.006, 5.143, 17.698], [1.6, 7.635, 17.917], [4.788, 7.635, 17.917], [3.194, 2.102, 17.892], [0.006, 2.103, 17.892], [1.6, 3.668, 18.734], [4.788, 3.668, 18.734], [3.194, 9.218, 18.736], [0.005, 9.218, 18.736], [1.601, 5.496, 19.411], [4.788, 5.496, 19.412], [3.195, 11.032, 19.41], [0.006, 11.032, 19.408], [1.6, 1.551, 20.251], [4.79, 1.55, 20.25], [3.195, 7.074, 20.238], [0.006, 7.074, 20.24], [1.601, 9.564, 20.448], [4.789, 9.563, 20.45], [3.195, 4.023, 20.455], [0.006, 4.025, 20.448], [1.598, 5.592, 21.285], [4.79, 5.595, 21.287], [3.194, 0.084, 21.312], [0.006, 0.083, 21.308], [1.599, 7.413, 21.943], [4.791, 7.412, 21.955], [3.196, 1.884, 21.982], [0.008, 1.88, 21.976]]}, "structure_relaxed_in_r2scan": {"lattice_angstrom": [[6.377, 0.0, 0.0], [0.0, 11.045, 0.0], [3.189, 0.043, 36.787]], "species": ["Ta", "Ta", "Ta", "Ta", "Ta", "Ta", "Ta", "Ta", "B", "B", "B", "B", "B", "B", "B", "B", "Ta", "Ta", "Ta", "Ta", "Ta", "Ta", "Ta", "Ta", "N", "N", "N", "N", "N", "N", "N", "B", "N", "N", "Ga", "Ga", "Ga", "Ga", "Ga", "Ga", "N", "Ga", "Ga", "N", "N", "N", "N", "N", "Ga", "Ga", "Ga", "Ga", "Ga", "Ga", "Ga", "Ga", "N", "N", "N", "N", "N", "N", "N", "N", "Ga", "Ga", "Ga", "Ga", "Ga", "Ga", "Ga", "Ga", "N", "N", "N", "N", "N", "N", "N", "N", "Ga", "Ga", "Ga", "Ga", "Ga", "Ga", "Ga", "Ga", "N", "N", "N", "N", "N", "N", "N", "N", "Ga", "Ga", "Ga", "Ga", "Ga", "Ga", "Ga", "Ga", "N", "N", "N", "N", "N", "N", "N", "N", "Ga", "Ga", "Ga", "Ga", "Ga", "Ga", "Ga", "Ga", "N", "N", "N", "N", "N", "N", "N", "N", "Ga", "Ga", "Ga", "Ga", "Ga", "Ga", "Ga", "Ga", "N", "N", "N", "N", "N", "N", "N", "N", "Ga", "Ga", "Ga", "Ga", "Ga", "Ga", "Ga", "Ga", "N", "N", "N", "N", "N", "N", "N", "N", "Ta", "Ta", "Ta", "Ta", "Ta", "Ta", "Ta", "Ta", "B", "B", "B", "B", "B", "B", "B", "B", "Ta", "Ta", "Ta", "Ta", "Ta", "Ta", "Ta", "Ta", "B", "B", "B", "B", "B", "B", "B", "B", "Ta", "Ta", "Ta", "Ta", "Ta", "Ta", "Ta", "Ta", "B", "B", "B", "B", "B", "B", "B", "B", "Ta", "Ta", "Ta", "Ta", "Ta", "Ta", "Ta", "Ta", "B", "B", "B", "B", "B", "B", "B", "B"], "cartesian_positions_angstrom": [[6.382, 8.866, -13.984], [3.189, 8.876, -13.996], [1.612, 3.326, -13.975], [4.775, 3.334, -13.966], [0.008, 5.806, -13.735], [3.186, 5.809, -13.734], [1.605, 0.293, -13.694], [4.784, 0.292, -13.701], [4.774, 7.439, -13.015], [1.6, 7.405, -12.958], [0.01, 1.84, -12.901], [3.198, 1.864, -12.868], [6.4, 3.725, -12.381], [1.602, 9.212, -12.35], [4.779, 9.249, -12.342], [3.184, 3.72, -12.293], [1.574, 5.304, -11.43], [4.815, 5.152, -11.391], [0.018, 10.782, -11.257], [3.188, 10.746, -11.229], [6.283, 7.728, -11.272], [3.267, 7.725, -11.272], [1.582, 2.328, -11.238], [4.817, 2.281, -11.248], [0.03, 3.788, -10.73], [1.593, 0.668, -10.076], [4.786, 0.588, -10.052], [1.577, 6.976, -9.986], [4.803, 6.74, -10.09], [0.262, 9.2, -9.812], [2.907, 9.188, -9.787], [1.584, 8.593, -9.92], [4.769, 2.746, -7.566], [1.613, 2.746, -7.572], [6.378, 3.676, -7.978], [3.194, 3.69, -8.452], [4.78, 0.858, -8.149], [1.596, 0.852, -8.158], [4.765, 6.498, -8.188], [1.611, 6.488, -8.093], [1.586, 8.281, -7.327], [6.355, 9.22, -7.946], [3.198, 9.22, -7.928], [6.37, 5.533, -7.541], [3.197, 5.508, -7.552], [6.375, 0.024, -7.407], [3.189, 0.027, -7.401], [4.78, 8.275, -7.382], [-0.003, 5.53, -5.533], [1.592, 8.277, -5.432], [0.0, 0.023, -5.483], [1.613, 2.76, -5.567], [3.193, 5.504, -5.58], [4.782, 8.273, -5.458], [3.188, 0.02, -5.479], [4.766, 2.758, -5.564], [4.778, 6.422, -4.873], [6.37, 9.217, -4.839], [4.781, 0.941, -4.858], [6.378, 3.678, -4.915], [1.6, 6.415, -4.869], [3.192, 9.215, -4.84], [1.595, 0.942, -4.859], [3.19, 3.679, -4.895], [4.783, 6.443, -2.917], [6.377, 9.204, -2.917], [4.783, 0.92, -2.917], [6.377, 3.682, -2.917], [1.594, 6.443, -2.917], [3.188, 9.204, -2.917], [1.594, 0.92, -2.917], [3.188, 3.682, -2.917], [0.0, 5.522, -2.277], [1.594, 8.284, -2.277], [0.0, 0.0, -2.277], [1.594, 2.761, -2.277], [3.188, 5.522, -2.277], [4.783, 8.284, -2.277], [3.188, 0.0, -2.277], [4.783, 2.761, -2.277], [0.0, 5.522, -0.32], [1.594, 8.284, -0.32], [0.0, 0.0, -0.32], [1.594, 2.761, -0.32], [3.188, 5.522, -0.32], [4.783, 8.284, -0.32], [3.188, 0.0, -0.32], [4.783, 2.761, -0.32], [4.783, 6.443, 0.32], [6.377, 9.204, 0.32], [4.783, 0.92, 0.32], [6.377, 3.682, 0.32], [1.594, 6.443, 0.32], [3.188, 9.204, 0.32], [1.594, 0.92, 0.32], [3.188, 3.682, 0.32], [4.783, 6.443, 2.277], [6.377, 9.204, 2.277], [4.783, 0.92, 2.277], [6.377, 3.682, 2.277], [1.594, 6.443, 2.277], [3.188, 9.204, 2.277], [1.594, 0.92, 2.277], [3.188, 3.682, 2.277], [0.0, 5.522, 2.917], [1.594, 8.284, 2.917], [0.0, 0.0, 2.917], [1.594, 2.761, 2.917], [3.188, 5.522, 2.917], [4.783, 8.284, 2.917], [3.188, 0.0, 2.917], [4.783, 2.761, 2.917], [0.0, 5.531, 4.87], [1.594, 8.286, 4.869], [-0.0, 0.006, 4.865], [1.594, 2.769, 4.862], [3.188, 5.531, 4.87], [4.783, 8.286, 4.869], [3.188, 0.006, 4.866], [4.782, 2.769, 4.862], [4.783, 6.446, 5.519], [6.377, 9.213, 5.502], [4.782, 0.932, 5.506], [6.377, 3.685, 5.51], [1.594, 6.446, 5.519], [3.188, 9.213, 5.503], [1.594, 0.932, 5.506], [3.188, 3.685, 5.51], [1.594, 0.941, 7.45], [4.782, 0.941, 7.45], [0.0, 9.203, 7.452], [3.188, 9.203, 7.453], [3.188, 3.696, 7.455], [-0.0, 3.696, 7.455], [4.783, 6.443, 7.479], [1.594, 6.444, 7.48], [-0.0, 0.021, 8.075], [3.188, 0.021, 8.076], [4.783, 8.291, 8.086], [1.594, 8.291, 8.088], [4.782, 2.783, 8.117], [1.594, 2.783, 8.119], [3.189, 5.512, 8.116], [0.0, 5.512, 8.116], [-0.002, 11.027, 10.006], [3.189, 11.026, 10.007], [4.784, 8.315, 10.055], [1.595, 8.315, 10.058], [1.594, 2.751, 10.065], [4.781, 2.751, 10.062], [3.189, 5.48, 10.081], [0.001, 5.48, 10.081], [1.594, 6.425, 10.63], [4.784, 6.427, 10.628], [3.19, 9.238, 10.627], [0.0, 9.239, 10.631], [1.593, 0.951, 10.735], [4.782, 0.952, 10.734], [6.375, 3.655, 10.881], [3.189, 3.656, 10.88], [3.193, 1.222, 12.549], [0.014, 1.233, 12.548], [4.784, 6.776, 12.655], [1.601, 6.779, 12.657], [0.005, 9.23, 12.782], [3.19, 9.236, 12.78], [1.599, 3.836, 12.831], [4.792, 3.842, 12.828], [4.791, 10.836, 13.649], [1.598, 10.835, 13.649], [3.193, 5.347, 13.728], [0.006, 5.347, 13.728], [4.789, 1.61, 14.287], [1.601, 1.608, 14.29], [0.004, 7.146, 14.369], [3.193, 7.148, 14.372], [0.006, 3.186, 15.121], [3.194, 3.187, 15.12], [4.787, 8.723, 15.165], [1.599, 8.721, 15.167], [0.006, 0.158, 15.342], [3.194, 0.156, 15.341], [1.599, 5.665, 15.413], [4.788, 5.664, 15.413], [1.6, 1.724, 16.178], [4.788, 1.725, 16.177], [3.194, 7.256, 16.227], [0.004, 7.257, 16.226], [1.6, 3.526, 16.87], [4.788, 3.526, 16.871], [3.194, 9.052, 16.897], [0.004, 9.052, 16.896], [1.599, 10.625, 17.708], [4.789, 10.626, 17.707], [3.193, 5.082, 17.728], [0.006, 5.084, 17.726], [1.599, 7.577, 17.936], [4.788, 7.578, 17.935], [3.194, 2.047, 17.912], [0.006, 2.046, 17.91], [1.6, 3.601, 18.755], [4.789, 3.601, 18.755], [3.194, 9.152, 18.756], [0.004, 9.152, 18.755], [1.6, 5.438, 19.438], [4.788, 5.434, 19.438], [3.194, 10.965, 19.434], [0.005, 10.965, 19.431], [1.6, 1.481, 20.281], [4.788, 1.48, 20.278], [3.192, 6.999, 20.263], [0.006, 7.0, 20.261], [1.598, 9.49, 20.473], [4.786, 9.489, 20.476], [3.194, 3.954, 20.467], [0.007, 3.956, 20.461], [1.598, 5.525, 21.305], [4.79, 5.521, 21.304], [3.193, 0.009, 21.331], [0.006, 0.006, 21.325], [1.597, 7.328, 21.96], [4.788, 7.322, 21.974], [3.197, 1.796, 21.998], [0.005, 1.788, 21.999]]}}], "notes_on_the_results": {"notes": ["in cell 1 the two interfaces together hold much more N than the semiconductor's formula gives, as the search could add and remove atoms; a real contact with less N to draw on could have another barrier", "at electron barriers under 0.29 eV the Fermi level is inside r²SCAN's own conduction band, whose electrons may hold the barrier up", "the search could add or remove atoms at the chemical potentials given, as if from a reservoir, and the interface energy includes what that gained; had the two crystals been their only source, with pure elements left over, the same cells would give 2.89 J/m², or less if those elements reacted in turn"]}, "run_times": ["structure search with the learned potential PET-MAD, 3 runs (186 to 224 atoms): 900 to 1,242 s each on 16 vCPUs (AMD EPYC).", "r²SCAN relaxation in our DFT code (224 atoms): 805 s on 16 vCPUs (Intel Xeon).", "r²SCAN single point in our DFT code (224 atoms): 1,089 s on 16 vCPUs (AMD EPYC)."]}